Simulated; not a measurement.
{"formula": "FeNi2Ga3", "space_group": "P4/mmm", "property": "optical response and colour of a metal", "method": {"name": "r²SCAN", "program": "dft", "known_error": "In our tests on 21 metals, its reflectance near 633 nm missed the measured one by 4 percentage points in the median, but by 19 to 28 in copper, TiN and AuAl₂, and in an earlier test by 38 in VN."}, "notes": ["The spectrum is that of independent particles, without local fields or spin–orbit coupling. The free electrons' damping isn't calculated, but taken as 0.1 eV. The transitions between bands are smeared by 0.1 eV, and their lifetimes, which would smooth peaks and dips, are left out.", "A reflectance is a flat surface's at normal incidence, and the colour is that of its mirror reflection in daylight. They and ε are means over polarisations. The film is free-standing and has that mean ε, and the sunlight is AM1.5G. The sphere is far smaller than the wavelength, and a value for a range is a mean over photon energy.", "These are the figures of the magnetic order that is given, and can change much with that order. The plasma energy and colour can be far off if the moments are false. Its magnetic order, with its orbitals, has less symmetry than the structure, and so adds to any difference between polarisations. Domains, or warmth, would average that part out.", "The lowest plasmon is taken as the first energy at which ε₁ rises through zero with an ε₂ under 2, or under 5 if that zero is sharp. The strongest peak of energy loss can lie far higher. Over 8 eV ε₁ often grazes zero, so the plasmon can be many eV wide, and another zero could have counted. Its energy hasn't been tested against measurement.", "The remaining notes are on the crystal's structure and ground state.", "r²SCAN puts the magnetic metals Cr, Fe and Co too low in energy beside many of their compounds, so one that has been made can seem unstable, most of all where that element is among its competing phases.", "r²SCAN can give a metal moments that are too large, or that the real one lacks, and can choose the wrong order."], "caution": "The crystal's structure or ground state is in some doubt; see the notes after the results.", "structure": {"cell": {"a": 2.825, "c": 9.237}, "sites": [["Fe", "1a", 0, 0, 0], ["Ni", "2g", 0, 0, 0.3392], ["Ga", "1d", 0.5, 0.5, 0.5], ["Ga", "2h", 0.5, 0.5, 0.1783]], "relaxed_in": "r²SCAN", "starting_structure": "a calculated one from the Alexandria database"}, "values": {"unscreened_plasma_energy_of_free_electrons_eV": 4.12, "polarisation_of_plasmon_and_onset": "along c", "lowest_plasmon_eV": 17.5, "interband_onset_eV": null, "reflectance_percent": {"450 nm": 48, "550 nm": 50, "633 nm": 52, "650 nm": 53}, "permittivity_at_633_nm": {"ε1": -0.71, "ε2": 17}, "interband_ε2": {"0.5 eV": 83, "0.75 eV": 51, "1 eV": 34, "1.25 eV": 25, "1.5 eV": 21, "2 eV": 17, "3 eV": 10, "5 eV": 11}, "plasmonic_quality_−ε1/ε2_at_633_nm": 0.04, "colour_CIELAB": {"L*": 76, "a*": 1, "b*": 3, "C*": 3}, "sunlight_absorbed_by_an_opaque_piece_percent": 42, "daylight_through_a_10_nm_film_percent": 28, "width_of_hyperbolic_range_eV": null, "absorption_of_a_small_sphere_in_water_um2_per_um3": {"400 to 700 nm": 18, "700 to 1350 nm": 5.8}, "mean_interband_ε2_from_800_to_2500_nm": 39}, "ground_state": {"method": "r²SCAN", "program": "dft", "energy_above_hull_meV_per_atom": 112, "magnetic_order": "antiferromagnetic", "kind_of_order_is_decided_in_this_method": false}, "notes_on_the_results": {"notes": ["The free electrons' plasma energy is 4.12 eV (3.9 across c and 4.5 along c). The plasmon is given for light polarised along c, where the crystal conducts best. That polarisation's ε₁ first rises through zero at 3.20 eV, but with an ε₂ of 8.6 that is too damped to count as a plasmon. The lowest zero that is sharp, or has little loss, is the plasmon at 17.50 eV.", "Up to 8 eV, the mean ε₂ of the transitions between bands has a local peak of 15 at 5.8 eV. For light polarised along c, the ε₂ of the transitions between bands is already over 1 at 0.3 eV, the lowest energy that is looked at, so no onset is given. A clear window, in which it stays under 1 just above the plasmon, is looked for only where the plasmon lies under 5 eV.", "At 633 nm, by axis, ε is −0.10 + 18i across c and −1.9 + 16i along c. Depending on the polarisation, the reflectance runs from 51 to 54%, a contrast of 3 points.", "The absorption of a small sphere of it in water has no strong, clear peak between 0.5 and 5 eV, but rises to 37 μm² per μm³ by 5 eV. The sphere's plasmon needs ε₁ near −3.5 and a small ε₂.", "From 2.32 eV to 3.19 eV, ε₁ is negative for one polarisation and positive for another, and that is the widest of several such stretches. But to count as hyperbolic it has to be larger in size than ε₂ in both, and no such range is 0.05 eV wide. Within that stretch it comes nearest at 2.60 eV, where ε is 0.81 + 13i across c and −3.3 + 15i along c.", "The order of its spins splits polarisations that the structure makes alike, so its contrast between polarisations and any hyperbolic range may owe something to that order, and aren't given as values.", "The remaining notes are on the crystal's structure and ground state.", "The magnetic order is undecided, since the lowest states are too close to rank with confidence.", "In its magnetic order, a distortion strains the crystal by up to 3.0%, which is averaged out in the structure that is given."]}, "run_times": {"this_property": ["r²SCAN single point with independent-particle optics (12 atoms, 624 k-points, 312-point k-mesh for the optics, 170 bands, k·p interpolation between the k-points, spin-polarised): 1.9 min on 16 vCPUs (AMD EPYC)."]}}